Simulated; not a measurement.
{"formula": "BaIr2Al5", "space_group": "Immm", "property": "Bader charges", "method": {"name": "r²SCAN, with Bader's analysis of the density", "program": "our DFT code", "known_error": "In our tests on over 100 crystals, our DFT code's and VASP's mean charges of an element differed by 0.01 e in the median, and by about 0.3 e at most, in perchlorates, where our DFT code's match a calculation with all the electrons."}, "notes": ["A Bader charge is not an oxidation state: in a salt it's usually smaller, and in an alloy it also counts how the atoms share the space.", "Our own script averages the atoms' charges, and gives any maximum of the density on a bond between two like atoms of a non-metal or metalloid to those atoms.", "Electrons between the atoms, as in an electride, count as an atom's unless the density has a maximum there.", "The values leave out spin–orbit coupling."], "values": {"mean_charges_e": {"Ba": 1.23, "Ir": -4.75, "Al": 1.65}, "mean_basin_volumes_Å3": {"Ba": 28.0, "Ir": 43.3, "Al": 10.6}}, "structure": {"cell": {"a": 4.247, "b": 7.249, "c": 10.876}, "sites": [["Ba", "2a", 0, 0, 0], ["Ir", "4j", 0.5, 0, 0.2851], ["Al", "2d", 0.5, 0, 0.5], ["Al", "8l", 0, 0.1871, 0.3147]], "relaxed_in": "r²SCAN", "starting_structure": "a calculated one from the Alexandria database"}, "ground_state": {"method": "r²SCAN", "program": "our DFT code", "energy_above_hull_meV_per_atom": 0, "magnetic_order": "none"}, "run_times": {"this_property": ["Our DFT code, r²SCAN single point with Bader charges (8 atoms, 540 k-points): 20 s on 4 vCPUs (AMD EPYC)."]}}